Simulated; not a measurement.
{"formula": "YAgOTe", "space_group": "P4/nmm", "property": "relaxed structure and formation energy", "method": {"name": "r²SCAN", "program": "dft", "known_error": "On compounds other than oxides and halides in our tests, it missed measured formation enthalpies by 0.06 eV per atom and volumes by 1.6% on average. Its competing phases and elements may have used any of our builds. Put on one zero, their energies agreed within 0.13 meV per atom in nine of ten, but about one magnetic run in fifty ended in another state."}, "notes": ["A learned potential took the relaxation's first steps, and DFT finished it. No distortion of lower symmetry was looked for, except any that an order of spins or orbitals brings, so the crystal may be unstable against one.", "The values with spin–orbit coupling rest on a further run, with no atom moved. All the others leave it out.", "The hull is built from a list of measured and predicted phases of these elements, in the same method. Most of those were relaxed by a learned potential and then loosely by DFT, which in a few left the potential's cell as it was.", "In our tests the cohesive energies of 22 transition metals missed by 0.4 eV per atom on average, and a compound carries its elements' errors in proportion.", "Our list of phases has no other structure of this formula, so none was compared.", "r²SCAN puts Cu's and Ag's filled d levels too high, so such a compound's gap is typically 0.6 to 1.1 eV too narrow, and can close.", "With spin–orbit coupling a gap in r²SCAN is usually too narrow, so it needn't be nearer the real one than the gap without."], "values": {"formation_energy_eV_per_atom": -2.037, "energy_above_hull_meV_per_atom": 36, "cohesive_energy_eV_per_atom": 5.06, "band_gap_eV": 1.78, "gap_is_direct": false, "least_direct_gap_eV": 1.83, "density_g_per_cm3": 6.92, "volume_Å3_per_atom": 20.42, "magnetic_order": "none", "formation_energy_with_spin_orbit_eV_per_atom": -2.032, "band_gap_with_spin_orbit_eV": 1.62, "least_direct_gap_with_spin_orbit_eV": 1.62, "dimensions_of_bonding": 3, "is_polar": false, "nearest_neighbours_Å": {"Y–O": 2.28, "Ag–Ag": 2.86, "Ag–Te": 2.91}, "neighbours": {"Ag": "4 Ag at 2.86 Å and 4 Te at 2.91 Å", "Y": "4 O at 2.28 Å and 4 Te at 3.41 Å [YO₄Te₄ square antiprism; 1 more Te at 3.95 Å]", "O": "4 Y at 2.28 Å", "Te": "4 Ag at 2.91 Å and 4 Y at 3.41 Å"}, "shortest_distances_of_other_pairs_Å": {"Y–Y": 3.54}, "lowest_mixture_of_other_formulas": [{"formula": "Y2O2Te", "space_group": "I4/mmm", "share_of_atoms": 0.625, "formation_energy_eV_per_atom": -3.255, "structure_is_from": "the Materials Project"}, {"formula": "Ag2Te", "space_group": "P2_1/c", "share_of_atoms": 0.375, "formation_energy_eV_per_atom": -0.103, "structure_is_from": "our own calculations"}], "energy_above_that_mixture_meV_per_atom": 36}, "structure": {"origin_choice": 2, "cell": {"a": 4.04, "c": 10.012}, "sites": [["Ag", "2a", 0.75, 0.25, 0], ["Y", "2c", 0.25, 0.25, 0.3954], ["O", "2b", 0.75, 0.25, 0.5], ["Te", "2c", 0.25, 0.25, 0.7903]], "relaxed_in": "r²SCAN", "before_relaxation": {"source": "a calculated one from the Alexandria database", "space_group": "P4/nmm", "origin_choice": 2, "cell": {"a": 4.074, "c": 10.052}, "sites": [["Ag", "2a", 0.75, 0.25, 0], ["Y", "2c", 0.25, 0.25, 0.3948], ["O", "2b", 0.75, 0.25, 0.5], ["Te", "2c", 0.25, 0.25, 0.7901]]}}, "notes_on_the_results": {"notes": ["Through its 4 Te, Ag shares edges with 4 Ag and 4 Y, and corners with 4 Ag (Ag–Te–Ag 88°) and 8 Y. Through its 4 O and 4 Te, Y shares faces with 4 Y, edges with 4 Ag and 4 Y, and corners with 8 Ag and 4 Y.", "The formation energy is relative to fcc Ag, hcp Y (ferromagnetic in r²SCAN, unlike the real metal; the moments lower that metal by about 40 meV per Y atom), O₂ molecules and trigonal Te.", "No moments survive from a start with parallel spins.", "The band gap is indirect, from a point near k = (0.28, 0, 0) to Γ. The least direct gap lies at Γ. Here k is in the reciprocal axes of the conventional cell."]}, "run_times": {"relaxation_and_ground_state": ["The learned potential PET-MAD, first guess at the structure, which DFT may not use (8 atoms): 10 s on 4 vCPUs (Intel Xeon).", "r²SCAN single point, 3 runs (8 atoms): from 9 s (64 k-points, spin-polarised) to 11 s (256 k-points) on 4 vCPUs (AMD EPYC), summing to 29 s.", "r²SCAN relaxation (8 atoms, 64 k-points, 6 steps): 12 s on 4 vCPUs (AMD EPYC).", "r²SCAN single point with band energies, 3 runs (8 atoms, 64 k-points): from 8 s (bands at 7 k-points) to 12 s (bands at 56 k-points) on 4 vCPUs (AMD EPYC), summing to 30 s.", "r²SCAN+SOC single point with band energies (8 atoms, 32 k-points, bands at 11 k-points): 14 s on 4 vCPUs (AMD EPYC).", "r²SCAN+SOC single point with band energies (8 atoms, 32 k-points, with a search for the band edges over many further k-points): 6 s on 16 vCPUs (AMD EPYC).", "Together these used 7.9 vCPU-minutes."]}}